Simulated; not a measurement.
{"formula": "Sr2Pb2GdCu3O8", "space_group": "P4/mmm", "property": "phonon spectrum", "method": {"name": "harmonic phonons by finite displacements in r²SCAN", "program": "Our DFT code for the forces and phonopy 4.13 for the interpolation, with our own scripts for the force constants and sums", "known_error": "In our tests of r²SCAN, 11 of 136 crystals with a measured structure had an imaginary mode, and in 7 crystals whose lowest mode was at 20i to 73i cm⁻¹, VASP's lay within 9 cm⁻¹ of it."}, "notes": ["The force constants are from frozen waves at 6 distinct wavevectors, on a superlattice that is at least 7 Å across.", "Its magnetic state has less symmetry than its space group, as has any distortion that comes with it, which can split modes, and where it makes two kinds of one named point, the softer is listed.", "The LO–TO splitting is from Born charges and ε∞ found by perturbation theory in our DFT code with PBEsol+U, on the crystal as relaxed in PBEsol+U, with a U of 7 eV on Cu, so the longitudinal modes and the highest frequency are less sure than the rest.", "The optical frequencies at Γ are without the shift of the longitudinal modes.", "The zone's boundary is listed only where a wave doubles the cell.", "The dispersion's lines are in the reciprocal axes of the conventional cell, and run from Γ up to the wave that doubles the primitive cell. A point with * is interpolated, which is least sure for the lowest branches, and can make a real mode imaginary. At ζ = 0 the longitudinal modes have their shift for that direction. On a superlattice under 10 Å across, a low mode with * can be off by half or more, as one was in our test of HfVGe.", "A negative frequency is an imaginary one.", "The vibrations are calculated without spin–orbit coupling, which can shift them with such heavy atoms.", "The remaining notes are on the crystal's structure and ground state.", "r²SCAN binds monovalent Cu in oxides too weakly against divalent Cu and the metal, by about 0.1 eV for each Cu atom in our test against measurement. So it makes Cu₂O unstable against CuO and Cu, though the real one is stable.", "With spin–orbit coupling a gap in r²SCAN is usually too narrow, so it needn't be nearer the real one than the gap without.", "r²SCAN can choose the wrong magnetic order, or give one to a crystal that really has none."], "caution": "Some of these results are doubtful; see the notes after them.", "values": {"has_imaginary_modes": true, "most_imaginary_frequency_cm-1": -159, "most_imaginary_at": "M", "highest_frequency_cm-1": 661, "optical_frequencies_at_gamma_cm-1": [-117, -117, -62, -62, 35, 35, 49, 49, 85, 85, 92, 93, 93, 93, 142, 143, 143, 147, 155, 156, 156, 166, 166, 176, 187, 188, 188, 190, 190, 196, 310, 312, 342, 342, 376, 376, 426, 496, 510, 569, 590, 624, 624, 627, 627], "highest_longitudinal_frequency_at_gamma_cm-1": 653, "frequencies_at_zone_boundary_cm-1": {"M": [-159, -159, -117, -117, 65, 65, 80, 80, 82, 95, 99, 100, 123, 123, 123, 123, 128, 134, 138, 138, 155, 156, 158, 161, 161, 200, 200, 200, 225, 225, 269, 269, 296, 296, 315, 315, 323, 323, 434, 444, 460, 470, 472, 515, 533, 577, 631, 637], "A": [-159, -159, -117, -117, 65, 65, 81, 81, 82, 94, 99, 104, 117, 123, 123, 123, 123, 138, 138, 146, 152, 154, 159, 160, 160, 200, 202, 202, 224, 224, 269, 269, 296, 296, 315, 315, 323, 323, 434, 444, 461, 469, 472, 517, 531, 577, 631, 638], "Z": [-117, -117, -62, -62, 14, 14, 27, 27, 52, 52, 54, 54, 82, 82, 94, 94, 110, 140, 143, 143, 152, 156, 156, 160, 166, 166, 176, 187, 187, 187, 190, 190, 202, 312, 342, 342, 376, 376, 409, 426, 510, 527, 569, 606, 624, 624, 627, 627], "X": [26, 32, 72, 78, 84, 85, 89, 90, 98, 98, 104, 105, 116, 121, 125, 142, 148, 167, 170, 179, 183, 185, 190, 195, 210, 211, 242, 254, 254, 283, 284, 293, 296, 299, 318, 320, 358, 361, 381, 451, 454, 463, 533, 571, 578, 582, 607, 614], "R": [26, 32, 77, 78, 79, 84, 85, 92, 98, 103, 104, 110, 116, 117, 128, 133, 151, 166, 171, 178, 183, 185, 190, 195, 210, 210, 242, 257, 260, 272, 283, 296, 297, 305, 316, 318, 359, 361, 380, 451, 454, 464, 533, 571, 579, 582, 607, 614]}, "dispersion_cm-1": {"(ζ, 0, 0)": {"ζ = 0": [-117, -117, -62, 0, 0, 0, 35, 35, 46, 49, 72, 85, 85, 92, 93, 93, 101, 142, 143, 143, 147, 155, 156, 161, 166, 176, 187, 188, 188, 190, 190, 196, 241, 310, 312, 342, 376, 376, 385, 426, 496, 510, 569, 590, 624, 624, 627, 653], "ζ = 1/4*": [-22, 20, 49, 52, 68, 77, 78, 81, 88, 88, 99, 101, 109, 117, 117, 123, 134, 151, 154, 157, 162, 163, 168, 191, 192, 198, 199, 207, 221, 224, 232, 239, 276, 295, 313, 331, 369, 374, 382, 426, 470, 482, 538, 583, 608, 616, 621, 631], "ζ = 1/2": [26, 32, 72, 78, 84, 85, 89, 90, 98, 98, 104, 105, 116, 121, 125, 142, 148, 167, 170, 179, 183, 185, 190, 195, 210, 211, 242, 254, 254, 283, 284, 293, 296, 299, 318, 320, 358, 361, 381, 451, 454, 463, 533, 571, 578, 582, 607, 614]}, "(ζ, ζ, 0)": {"ζ = 0": [-117, -117, -62, 0, 0, 0, 35, 35, 46, 49, 72, 85, 85, 92, 93, 93, 101, 142, 143, 143, 147, 155, 156, 161, 166, 176, 187, 188, 188, 190, 190, 196, 241, 310, 312, 342, 376, 376, 385, 426, 496, 510, 569, 590, 624, 624, 627, 653], "ζ = 1/4*": [-26, 42, 46, 57, 62, 84, 87, 88, 101, 104, 104, 110, 110, 116, 120, 129, 136, 144, 147, 161, 163, 182, 183, 191, 207, 214, 215, 215, 228, 247, 248, 251, 266, 292, 299, 299, 317, 346, 416, 458, 459, 472, 534, 555, 557, 581, 633, 652], "ζ = 1/2": [-159, -159, -117, -117, 65, 65, 80, 80, 82, 95, 99, 100, 123, 123, 123, 123, 128, 134, 138, 138, 155, 156, 158, 161, 161, 200, 200, 200, 225, 225, 269, 269, 296, 296, 315, 315, 323, 323, 434, 444, 460, 470, 472, 515, 533, 577, 631, 637]}, "(0, 0, ζ)": {"ζ = 0": [-117, -117, -62, -62, 0, 0, 0, 35, 35, 49, 49, 85, 85, 92, 93, 93, 94, 142, 143, 143, 149, 156, 156, 160, 166, 166, 176, 187, 188, 188, 190, 190, 202, 312, 342, 342, 376, 376, 420, 426, 510, 525, 569, 605, 624, 624, 627, 627], "ζ = 1/4*": [-117, -117, -62, -62, 9, 9, 26, 31, 31, 52, 52, 75, 83, 83, 94, 94, 106, 141, 143, 143, 150, 156, 156, 160, 166, 166, 176, 187, 187, 187, 190, 190, 202, 312, 342, 342, 376, 376, 414, 426, 510, 526, 569, 606, 624, 624, 627, 627], "ζ = 1/3*": [-117, -117, -62, -62, 12, 12, 29, 29, 35, 53, 53, 67, 83, 83, 94, 94, 108, 140, 143, 143, 151, 156, 156, 160, 166, 166, 176, 187, 187, 187, 190, 190, 202, 312, 342, 342, 376, 376, 411, 426, 510, 526, 569, 606, 624, 624, 627, 627], "ζ = 1/2": [-117, -117, -62, -62, 14, 14, 27, 27, 52, 52, 54, 54, 82, 82, 94, 94, 110, 140, 143, 143, 152, 156, 156, 160, 166, 166, 176, 187, 187, 187, 190, 190, 202, 312, 342, 342, 376, 376, 409, 426, 510, 527, 569, 606, 624, 624, 627, 627]}}, "density_of_states": {"bin_width_cm-1": 40, "percent_of_modes": [3, 7, 17, 12, 11, 9, 6, 7, 3, 2, 2, 5, 2, 3, 4, 4, 1], "percent_imaginary": 2.6}, "mean_frequency_cm-1": null, "zero_point_energy_meV_per_atom": null, "vibrational_entropy_J_per_K_mol_atoms": null, "isochoric_heat_capacity_J_per_K_mol_atoms": null}, "structure": {"cell": {"a": 3.816, "c": 15.814}, "sites": [["Sr", "2g", 0, 0, 0.2211], ["Pb", "2h", 0.5, 0.5, 0.3873], ["Gd", "1a", 0, 0, 0], ["Cu", "1b", 0, 0, 0.5], ["Cu", "2h", 0.5, 0.5, 0.1053], ["O", "2g", 0, 0, 0.3836], ["O", "2h", 0.5, 0.5, 0.2511], ["O", "4i", 0, 0.5, 0.0944]], "relaxed_in": "r²SCAN", "starting_structure": "a calculated one from the Materials Project"}, "ground_state": {"method": "r²SCAN", "program": "our DFT code", "energy_above_hull_meV_per_atom": 11, "magnetic_order": "antiferromagnetic"}, "notes_on_the_results": {"notes": ["There are imaginary modes at 4 of the 6 wavevectors that were calculated. The lowest calculated mode is 159i cm⁻¹ at M. It has 91% of its kinetic energy on O, and moves the atoms mostly perpendicular to c. O moves furthest. So the crystal would distort at 0 K, unless zero-point motion prevents it. Heat can make such a structure stable, which harmonic phonons can't show.", "The sums over the modes don't count as values, since they need every mode to be real. With every imaginary mode, which is 2.6% of all, taken as a real one of the same size, the sums over the zone give a mean frequency of 243 cm⁻¹, a zero-point energy of 45.2 meV per atom, and at 298 K an entropy of 29.6 and a heat capacity of 21.6 J/(K·mol of atoms).", "The forces are those of its calculated antiferromagnetic order at 0 K.", "The remaining notes are on the crystal's structure and ground state.", "Without a U, the gap in r²SCAN of a compound with moments on an open d shell can be several times too narrow."]}, "run_times": {"this_property": ["Our DFT code, r²SCAN single point, 70 runs (spin-polarised): from 62 s (32 atoms, 128 k-points) to 8.1 min (64 atoms, 64 k-points) on 16 vCPUs (AMD EPYC), summing to 4.7 h.", "Our DFT code, PBEsol+U single point, 2 runs (32 atoms, 18 k-points, spin-polarised): 25 to 39 s each on 4 vCPUs (AMD EPYC).", "Our DFT code, PBEsol+U single point, 2 runs (32 atoms, spin-polarised): 39 s (100 k-points) and 43 s (128 k-points) on 16 vCPUs (AMD EPYC).", "Our DFT code, PBEsol+U search for the lowest filling of the orbitals (32 atoms, 9 k-points, spin-polarised, light settings): 33 s on 4 vCPUs (AMD EPYC).", "Our DFT code, PBEsol+U relaxation (32 atoms, 50 k-points, spin-polarised, 7 steps): 56 s on 16 vCPUs (AMD EPYC).", "Our DFT code, PBEsol+U single point with band energies, 2 runs (32 atoms, 100 k-points, spin-polarised): 34 s (bands at 6 k-points) and 69 s (bands at 41 k-points) on 16 vCPUs (AMD EPYC).", "Our DFT code, PBEsol+U DFPT permittivity and Born charges with their ground state (32 atoms, 100 k-points, further k-points of its own for the field's response, spin-polarised): 4.7 min on 16 vCPUs (AMD EPYC).", "phonopy, phonon spectrum and thermal properties from given force constants (16 atoms): 3 s on 4 vCPUs (AMD EPYC).", "phonopy, phonon density of states from given force constants (16 atoms): 2 s on 4 vCPUs (Intel Xeon).", "phonopy, phonon dispersion from given force constants (16 atoms): 2 s on 4 vCPUs (Intel Xeon).", "Together these used 77 vCPU-hours."]}}